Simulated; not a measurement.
{"material": "amorphous SiO₂/largely crystalline HfO₂ with an oxide layer of 75% U and 25% Be", "family": "dipole layers between amorphous silica and largely crystalline hafnia", "design": {"dopant": "Be", "codopant": "U", "share": 75}, "added_cations_1e14_per_cm2": {"Be": 1.81, "U": 5.44}, "method": "Learned potentials made this structure. NEP89 quenched the two films, and PET-MAD relaxed them, and then, with every mass set to 25 u, melted the middle of the stack at 5000 K, held it at 3200 K for 4.5 ps, cooled it to 1400 K in 9 ps and then to 100 K, and relaxed it. r²SCAN at 500 eV (PAW, Γ point, dipole correction) then relaxed it for up to 12 steps, towards 0.12 eV/Å. Atoms tagged 0 stayed where the potentials put them, and those tagged 2 moved as one body. The undoped stacks' and crystalline oxides' values were calculated beforehand in the DFT code, with the same PAW files. A threshold shift is the vacuum step of a blank, which is the same stack with a layer of HfO₂, less this stack's.", "check_against_measurements": "This method missed its check: for six elements, differences between mean shifts were 0.32 V off, where 0.25 was allowed and predicting no change gives 0.44. That supports a large change's direction, and not its size. The other quantities are unchecked. No measured shift was compared for Be. No measured shift was compared for U.", "limits": "There is no silicon channel, gate metal or fixed charge, and the layer was put at the interface by hand. The potentials have no explicit long-range electrostatics. PET-MAD's energies favour large dipoles more than r²SCAN's do, so it probably exaggerates differences between layers. The slab's free faces can set its gap. The melt's height is fixed by an assumed volume for each oxide, which the added thickness mostly repeats.", "note": "This is one small glass. Its step scatters from glass to glass by 0.6 to 1.2 V, depending on the layer, so only the mean of many is a prediction. A state's shares are as the DFT code divides it among the atoms, and another division would give other shares.", "zero_of_the_shifts": "The blank only adds HfO₂ to HfO₂, which should shift nothing, yet its vacuum step lies 0.26 ± 0.05 V from that of the stack with no layer, for an unknown cause. So the zero of these shifts is unsure by about that much, and those from the blank were mostly more negative than the measured ones. This layer's mean shift is negative from the blank and positive from the stack with no layer, so the calculation doesn't show which way it moves a threshold.", "threshold_shift_of_all_cells_V": {"mean": -0.044, "standard_error": 0.062, "cells": 123, "mean_from_the_stack_with_no_layer": 0.228}, "r2SCAN": {"vacuum_step_hafnia_less_silica_eV": -1.957, "slab_gap_eV": 1.512, "highest_filled_state_shares": {"O": 0.93, "Si": 0.02, "Hf": 0.02, "U": 0.01, "Be": 0.01}, "lowest_empty_state_shares": {"O": 0.1, "Si": 0.0, "Hf": 0.0, "U": 0.89, "Be": 0.0}, "threshold_shift_V": 0.456, "largest_force_left_eV_per_angstrom": 0.096, "dopants": {"Be": {"effective_coordination_number": 3.12, "oxygen_bond_angstrom": 1.576, "share_of_its_oxygens_on_Si": 0.29, "share_of_its_oxygens_on_Hf": 0.71}, "U": {"effective_coordination_number": 4.47, "oxygen_bond_angstrom": 2.019, "share_of_its_oxygens_on_Si": 0.19, "share_of_its_oxygens_on_Hf": 0.62}}, "Si_O_Si_bridges": 44, "oxygens_on_one_Si": 9, "O_O_bonds": 0}, "structure_from_the_learned_potentials": {"cell_angstrom": [10.5, 10.5, 30.0], "elements": "O Si O O O O Si O O O Si O O O Si O O Si O Si O Si O O O Si O Si Si O Si Si O O O O Si O O O O O Si O O O O O Si Si Si Si O O O O O O O O Si O O Si Si Si O O Si O Si O O Hf O Hf Hf Hf Hf O Hf O Hf Hf O O Hf O Hf O Hf O Hf O O Hf O O O Hf O Hf O O O O O O O O O O Hf O O O O O O O O O O O Hf Hf Hf O Hf O O Hf O O O O Hf O Hf O Hf O O O O U Be Be O O O O U O O O O O O U O U O O O O O O O U U O", "tags": "0101000010011010010001010111010000100011110111101101010110111110100100111122112212211212121122221111122122211221212221111222122111121211122221211111111111111111111111111111", "positions_angstrom": [[2.121, 7.28, 5.286], [6.58, 8.62, 9.969], [10.264, 1.556, 8.021], [2.748, 3.828, 15.288], [2.691, 8.242, 7.775], [8.355, 8.876, 6.84], [4.831, 10.38, 6.17], [0.05, 10.174, 6.06], [9.085, 6.043, 16.353], [6.27, 8.581, 8.408], [0.687, 0.964, 6.797], [2.19, 9.236, 11.344], [1.548, 2.56, 9.866], [10.127, 7.461, 5.657], [1.469, 7.803, 11.382], [0.096, 8.623, 8.073], [5.405, 4.219, 6.436], [5.297, 5.967, 10.229], [1.073, 3.748, 7.626], [0.381, 2.865, 8.78], [3.674, 9.359, 5.591], [9.116, 2.915, 11.158], [3.021, 3.514, 5.763], [8.126, 8.119, 10.172], [0.8, 4.905, 5.302], [4.08, 3.839, 14.424], [4.356, 2.371, 13.762], [5.555, 3.401, 17.03], [0.868, 6.426, 5.87], [4.02, 5.035, 13.335], [1.425, 3.586, 6.05], [3.498, 0.993, 8.392], [4.831, 1.484, 5.696], [4.603, 10.494, 7.762], [6.466, 10.088, 10.668], [6.742, 6.724, 6.679], [9.913, 8.779, 6.611], [4.023, 2.496, 7.994], [3.468, 0.589, 9.943], [2.045, 4.02, 11.998], [8.46, 9.594, 12.245], [8.58, 4.203, 11.92], [6.857, 8.356, 6.922], [3.851, 5.489, 10.751], [2.155, 6.689, 12.337], [9.605, 3.391, 9.653], [6.475, 5.262, 11.057], [1.055, 6.288, 7.488], [3.0, 5.319, 12.107], [7.526, 5.365, 12.309], [1.317, 7.613, 8.378], [8.837, 8.122, 11.646], [0.813, 2.128, 5.648], [10.427, 8.025, 11.741], [2.126, 0.716, 7.54], [4.278, 10.29, 12.445], [0.771, 2.129, 20.598], [6.137, 9.443, 5.926], [8.107, 1.626, 11.142], [1.494, 7.183, 9.889], [3.072, 0.086, 11.436], [2.247, 1.324, 12.086], [6.238, 5.018, 19.271], [5.452, 5.758, 7.049], [7.431, 0.288, 11.789], [3.242, 7.932, 6.258], [4.287, 6.706, 6.442], [5.479, 7.567, 10.538], [4.372, 2.923, 6.451], [5.309, 5.519, 8.656], [1.472, 2.599, 11.504], [8.234, 6.836, 12.388], [6.45, 7.645, 18.766], [7.843, 6.216, 19.589], [2.564, 3.481, 22.693], [4.314, 4.895, 23.179], [6.059, 8.294, 16.748], [9.63, 3.366, 20.527], [4.313, 10.142, 23.192], [6.068, 6.007, 22.898], [6.115, 8.855, 20.531], [9.562, 3.477, 22.697], [0.813, 4.892, 23.179], [2.425, 8.736, 20.638], [4.465, 2.077, 20.586], [2.563, 0.755, 22.896], [9.55, 8.8, 20.626], [4.312, 8.768, 24.664], [0.828, 6.005, 19.259], [7.81, 3.52, 24.652], [4.636, 1.001, 18.639], [4.249, 4.623, 20.891], [9.564, 2.226, 24.281], [2.563, 8.729, 22.709], [4.31, 3.523, 24.65], [0.815, 10.141, 23.192], [6.671, 1.185, 15.778], [9.468, 5.07, 19.049], [9.18, 7.71, 18.828], [2.54, 3.1, 20.528], [0.781, 4.675, 21.023], [7.816, 4.893, 23.182], [0.813, 6.327, 24.71], [7.992, 9.0, 16.373], [4.314, 1.084, 24.709], [6.061, 3.483, 22.695], [6.061, 8.73, 22.709], [9.868, 2.726, 18.594], [9.342, 10.493, 19.333], [0.814, 1.083, 24.711], [0.816, 3.521, 24.65], [9.094, 1.177, 16.954], [2.564, 7.474, 24.288], [2.24, 4.492, 18.944], [7.819, 6.327, 24.712], [9.563, 0.75, 22.901], [6.066, 0.755, 22.898], [9.842, 0.073, 14.423], [5.925, 2.583, 18.519], [2.735, 1.929, 18.795], [4.802, 7.238, 20.673], [9.565, 6.005, 22.894], [9.562, 8.726, 22.707], [4.314, 6.328, 24.708], [6.114, 3.296, 20.51], [7.812, 10.14, 23.194], [6.064, 2.231, 24.279], [2.638, 7.043, 19.522], [2.516, 3.323, 17.17], [4.373, 4.453, 17.654], [5.368, 4.111, 15.425], [2.564, 2.231, 24.278], [0.377, 9.547, 16.917], [2.562, 6.007, 22.894], [5.532, 9.254, 14.946], [0.565, 7.428, 20.66], [9.612, 7.873, 16.915], [7.814, 1.082, 24.714], [9.565, 7.473, 24.288], [0.814, 8.768, 24.664], [6.066, 7.476, 24.29], [2.26, 9.64, 18.72], [7.809, 8.767, 24.666], [4.217, 9.754, 20.94], [7.83, 10.0, 21.152], [0.237, 0.871, 18.196], [6.296, 5.412, 15.026], [7.719, 0.633, 20.005], [0.83, 9.882, 21.081], [0.982, 7.108, 17.536], [6.92, 5.094, 13.726], [6.356, 0.049, 19.351], [2.523, 8.753, 16.923], [0.633, 4.266, 16.793], [7.887, 4.678, 21.072], [4.161, 7.266, 17.464], [2.448, 7.924, 15.349], [7.2, 3.886, 16.944], [6.265, 6.623, 15.914], [4.759, 0.461, 14.403], [3.115, 0.01, 15.31], [4.416, 6.041, 19.13], [1.243, 1.687, 16.788], [10.438, 2.424, 11.953], [8.973, 2.901, 15.03], [4.577, 9.805, 17.466], [7.84, 7.532, 21.011], [7.84, 2.145, 20.482], [6.784, 0.71, 13.23], [8.317, 0.65, 15.107], [9.223, 3.948, 16.672], [4.419, 2.14, 16.753]]}, "structure_after_r2SCAN": {"cell_angstrom": [10.5, 10.5, 30.0], "elements": "O Si O O O O Si O O O Si O O O Si O O Si O Si O Si O O O Si O Si Si O Si Si O O O O Si O O O O O Si O O O O O Si Si Si Si O O O O O O O O Si O O Si Si Si O O Si O Si O O Hf O Hf Hf Hf Hf O Hf O Hf Hf O O Hf O Hf O Hf O Hf O O Hf O O O Hf O Hf O O O O O O O O O O Hf O O O O O O O O O O O Hf Hf Hf O Hf O O Hf O O O O Hf O Hf O Hf O O O O U Be Be O O O O U O O O O O O U O U O O O O O O O U U O", "tags": "0101000010011010010001010111010000100011110111101101010110111110100100111122112212211212121122221111122122211221212221111222122111121211122221211111111111111111111111111111", "positions_angstrom": [[2.121, 7.28, 5.286], [6.543, 8.62, 9.97], [10.264, 1.556, 8.021], [2.698, 3.957, 15.293], [2.691, 8.242, 7.775], [8.355, 8.876, 6.84], [4.831, 10.38, 6.17], [0.05, 10.174, 6.06], [8.962, 6.085, 16.43], [6.27, 8.581, 8.408], [0.687, 0.964, 6.797], [2.154, 9.277, 11.378], [1.537, 2.593, 9.88], [10.127, 7.461, 5.657], [1.426, 7.846, 11.39], [0.096, 8.623, 8.073], [5.405, 4.219, 6.436], [5.252, 5.977, 10.217], [1.073, 3.748, 7.626], [0.381, 2.865, 8.78], [3.674, 9.359, 5.591], [9.083, 2.914, 11.136], [3.021, 3.514, 5.763], [8.088, 8.126, 10.201], [0.8, 4.905, 5.302], [4.026, 3.921, 14.427], [4.263, 2.427, 13.792], [5.451, 3.473, 17.051], [0.868, 6.426, 5.87], [3.99, 5.093, 13.323], [1.425, 3.586, 6.05], [3.498, 0.993, 8.392], [4.831, 1.484, 5.696], [4.603, 10.494, 7.762], [6.419, 10.085, 10.687], [6.742, 6.724, 6.679], [9.913, 8.779, 6.611], [4.023, 2.496, 7.994], [3.463, 0.596, 9.954], [1.992, 4.068, 12.023], [8.372, 9.572, 12.311], [8.52, 4.191, 11.902], [6.857, 8.356, 6.922], [3.799, 5.513, 10.739], [2.114, 6.733, 12.347], [9.584, 3.385, 9.643], [6.416, 5.273, 11.069], [1.055, 6.288, 7.488], [2.954, 5.365, 12.098], [7.476, 5.358, 12.303], [1.317, 7.613, 8.378], [8.79, 8.121, 11.671], [0.813, 2.128, 5.648], [10.385, 8.066, 11.775], [2.126, 0.716, 7.54], [4.213, 10.374, 12.517], [0.761, 2.443, 20.882], [6.137, 9.443, 5.926], [8.097, 1.601, 11.148], [1.457, 7.221, 9.907], [3.03, 0.13, 11.444], [2.213, 1.37, 12.09], [6.17, 5.216, 19.213], [5.452, 5.758, 7.049], [7.387, 0.286, 11.797], [3.242, 7.932, 6.258], [4.287, 6.706, 6.442], [5.434, 7.576, 10.533], [4.372, 2.923, 6.451], [5.309, 5.519, 8.656], [1.437, 2.645, 11.508], [8.215, 6.817, 12.408], [6.384, 7.816, 18.725], [7.803, 6.388, 19.527], [2.531, 3.831, 22.622], [4.281, 5.245, 23.108], [6.051, 8.386, 16.669], [9.634, 3.567, 20.52], [4.281, 10.493, 23.122], [6.035, 6.357, 22.828], [6.08, 9.085, 20.464], [9.53, 3.828, 22.626], [0.781, 5.243, 23.108], [2.414, 8.973, 20.542], [4.393, 2.404, 20.646], [2.531, 1.105, 22.826], [9.529, 9.042, 20.565], [4.28, 9.119, 24.594], [0.719, 6.264, 19.196], [7.777, 3.87, 24.581], [4.491, 1.097, 18.748], [4.178, 4.975, 20.821], [9.532, 2.577, 24.21], [2.53, 9.079, 22.638], [4.277, 3.873, 24.579], [0.782, 10.491, 23.122], [6.561, 1.216, 15.77], [9.412, 5.161, 18.995], [9.245, 7.789, 18.773], [2.461, 3.384, 20.527], [0.742, 5.002, 20.944], [7.783, 5.243, 23.112], [0.78, 6.677, 24.639], [7.963, 9.122, 16.295], [4.282, 1.434, 24.638], [6.028, 3.833, 22.624], [6.028, 9.081, 22.638], [10.187, 2.84, 18.633], [9.276, 10.628, 19.186], [0.782, 1.433, 24.64], [0.784, 3.872, 24.579], [9.058, 1.548, 16.902], [2.531, 7.824, 24.218], [2.158, 4.77, 18.866], [7.786, 6.677, 24.642], [9.531, 1.1, 22.831], [6.033, 1.106, 22.828], [9.805, 0.388, 14.356], [5.788, 2.694, 18.55], [2.623, 2.15, 18.844], [4.561, 7.63, 20.585], [9.532, 6.355, 22.824], [9.529, 9.077, 22.637], [4.281, 6.678, 24.638], [6.085, 3.521, 20.461], [7.78, 10.491, 23.124], [6.031, 2.581, 24.209], [2.54, 7.358, 19.249], [2.426, 3.481, 17.173], [4.288, 4.552, 17.656], [5.309, 4.18, 15.438], [2.532, 2.582, 24.208], [0.297, 9.686, 16.837], [2.53, 6.358, 22.823], [5.368, 9.297, 14.924], [0.58, 7.698, 20.607], [9.564, 7.938, 16.82], [7.781, 1.432, 24.644], [9.533, 7.824, 24.218], [0.781, 9.119, 24.594], [6.033, 7.826, 24.219], [2.18, 9.904, 18.638], [7.776, 9.117, 24.595], [4.166, 10.149, 20.733], [7.815, 10.272, 21.084], [0.25, 0.943, 18.07], [6.269, 5.459, 15.02], [7.696, 0.852, 19.907], [0.804, 10.146, 20.988], [0.911, 7.215, 17.342], [6.872, 5.094, 13.725], [6.326, 0.252, 19.29], [2.533, 8.86, 16.877], [0.508, 4.299, 16.628], [7.842, 4.94, 21.018], [4.188, 7.335, 17.363], [2.503, 7.96, 15.347], [7.113, 3.943, 16.982], [6.294, 6.712, 15.871], [4.67, 0.543, 14.449], [2.99, 0.006, 15.315], [4.314, 6.245, 19.08], [1.32, 1.722, 16.71], [10.404, 2.457, 11.949], [8.776, 3.051, 14.959], [4.506, 9.904, 17.481], [7.799, 7.778, 20.907], [7.837, 2.389, 20.349], [6.734, 0.76, 13.233], [8.245, 0.829, 15.057], [9.121, 3.977, 16.687], [4.309, 2.214, 16.769]]}, "run_times": ["melt and quench of 2 cells with the learned potential PET-MAD, 64 runs (172 atoms): 2,895 to 4,950 s each on 4 vCPUs (AMD EPYC, Intel Xeon).", "r²SCAN relaxation, 128 runs (172 atoms): 465 to 4,455 s each on 16 vCPUs (AMD EPYC, Intel Xeon).", "HSE06 single point, 4 runs (172 atoms): 569 to 924 s each on 16 vCPUs (AMD EPYC)."]}